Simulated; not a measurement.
{"property": "binding energies and charge levels of a defect pair", "host": "β-Ga₂O₃", "formula": "Ga2O3", "space_group": "C2/m", "defect": "In on a site of Ga next to a vacancy of O", "symbol": "In_Ga–v_O", "method": "The defects' values and the gaps are calculated by DFT, and not measured. The main ones are the hybrid HSE06's, with PBE0's and r²SCAN's beside them where those were obtained. The program is the DFT code, a plane-wave PAW code, at 420 eV, with one mean-value k-point in each supercell. In every functional the cell is held at r²SCAN's lattice, and the host's sites and the distances between them are r²SCAN's. At each charge r²SCAN relaxed many starts in the small cell (sites, bonds made or broken, spins and random moves), and the best of those in the main cell. HSE06 then relaxed the best few at the charges that might be stable, with further starts where a carrier might settle on one atom. PBE0, whose gap is wider, relaxed HSE06's lowest states again. Charged cells have Kumagai and Oba's correction (Phys. Rev. B 89, 195205), by our own code, with the static permittivity. Band edges are the perfect crystal's in the same functional, a hybrid's from a coarse mesh plus r²SCAN's change to a fine one, and they aren't shifted to the measured gap. As a check of the size, r²SCAN's lowest structures were relaxed again in the large cell. There is no spin–orbit coupling, dispersion term or vibrational energy. Each run's spin is collinear and fixed. Open shells with no net spin were tried only on dangling bonds in a covalent crystal, or where some moments had turned over by themselves. Holes on separate anions were mostly tried only with parallel spins, so their net spin is undecided.", "known_error": "Against 60 measured levels of pairs, most of them in Si and none a deep one in an oxide, this method's HSE06 missed by 0.09 eV on average and by at most 0.42, so close levels or spins may be in the wrong order, and 14 of the 60 came out metastable or at or beyond a band's edge. Against 18 measured binding energies HSE06 missed by 0.21 eV on average and by at most 0.74, nearly always binding too strongly. Other functionals' values weren't checked against measurements. Levels in wide-gap oxides and nitrides are probably less sure, since they move with the share of exact exchange. The large cell moved about 95% of r²SCAN's levels and bindings by 0.09 eV or less, though it tends to move a layered host's further. Searching 61 defects again, with three times the random moves, found a lower state in HSE06 for 5 of them, by 0.2 to 0.5 eV, and at 7 of 183 stable charges.", "definitions": "The two parts are nearest neighbours of their kinds of site, and an interstitial lies beside its partner or on an atom beside it. A binding energy is the separate parts' energy less the pair's, so it's positive where they attract. At a fixed charge the parts share it in the cheapest way that their counted states allow, which may leave a hole (h⁺) or an electron (e⁻) to the crystal. At a given Fermi level each has its own stable charge, and electrons come and go at that level. A neutral defect is the lowest of its neutral state and its charged ones with their carriers given to the crystal, at the band's edge or self-trapped. Each charge has the lowest sites, shape and spin that were found for it, so a level may join states on unlike sites. Levels are thermodynamic. Stable charges, structures and unlabelled values are HSE06's. A level at or just beyond an edge is of a localised state, and may lie inside the real gap, above all where HSE06's is too narrow. Another functional's values are for the same charges, from its own valence band, and may lie outside its own gap. They're left out where no such state was obtained in it, or its lowest isn't counted. A state isn't counted if a carrier has over 30% of its weight spread on the far half of the atoms, so shallow, hydrogen-like levels are missing, and such a donor or acceptor shows as charged across the gap. Nor is one in which the host breaks down at an extreme charge, by joining its anions with more holes than the parts bring or by further atoms leaving their sites, though most that have a milder charge's shape do count, as do most pairs with v_O at +2. Such states weren't searched in full. A state's energy is its cell's less the perfect cell's, with its electrons exchanged at the valence band's top and no reservoir for its atoms. Its nearest atoms are in Å from its middle. An atom's moment is the spin in its share of the cell, which can be a neighbour's dangling bond's. A small v is a vacancy.", "band_gap_eV": {"HSE06": 4.18, "PBE0": 4.9, "r2SCAN": 3.03}, "binding_energies": {"at_fixed_charge": [{"reaction": "In_Ga(0) + v_O(+2) → In_Ga–v_O(+2)", "binding_eV": {"HSE06": -0.04, "PBE0": -0.04, "r2SCAN": -0.03, "r2SCAN_in_the_large_cell": -0.01}}, {"reaction": "In_Ga(0) + v_O(0) → In_Ga–v_O(0)", "binding_eV": {"HSE06": 0.28, "PBE0": 0.28, "r2SCAN": 0.26, "r2SCAN_in_the_large_cell": 0.25}}], "by_fermi_level_in_HSE06": [{"fermi_level": "the host's own trapped hole's", "reaction": "In_Ga(0) + v_O(+2) → In_Ga–v_O(+2)", "binding_eV": {"HSE06": -0.04}}, {"fermi_level": "mid-gap", "reaction": "In_Ga(0) + v_O(+2) → In_Ga–v_O(+2)", "binding_eV": {"HSE06": -0.04}}, {"fermi_level": "the conduction band's bottom", "reaction": "In_Ga(0) + v_O(0) → In_Ga–v_O(0)", "binding_eV": {"HSE06": 0.28}}], "between_neutral_defects_in_HSE06": {"binding_eV": {"HSE06": 0.28}, "with_their_carriers_in_the_crystal": []}}, "stable_charges_in_HSE06": [2, 0], "charge_transition_levels": [{"transition": "(+2/0)", "above_valence_band_eV": {"HSE06": 2.59, "PBE0": 2.98, "r2SCAN": 1.66, "r2SCAN_in_the_large_cell": 1.66}, "below_conduction_band_in_HSE06_eV": 1.59}], "levels_of_metastable_charges_between": [{"transition": "(+2/+1)", "above_valence_band_eV": {"HSE06": 3.09, "r2SCAN": 2.04}, "below_conduction_band_in_HSE06_eV": 1.1}, {"transition": "(+1/0)", "above_valence_band_eV": {"HSE06": 2.1, "r2SCAN": 1.27}, "below_conduction_band_in_HSE06_eV": 2.09}], "parts_alone": {"In_Ga": {"stable_charges_in_HSE06": [0], "charge_transition_levels": []}, "v_O": {"stable_charges_in_HSE06": [2, 0], "charge_transition_levels": [{"transition": "(+2/0)", "above_valence_band_eV": {"HSE06": 2.75, "PBE0": 3.14, "r2SCAN": 1.8, "r2SCAN_in_the_large_cell": 1.79}, "below_conduction_band_in_HSE06_eV": 1.43}], "levels_of_metastable_charges_between": [{"transition": "(+2/+1)", "above_valence_band_eV": {"HSE06": 3.31, "PBE0": 3.69, "r2SCAN": 2.27, "r2SCAN_in_the_large_cell": 2.26}, "below_conduction_band_in_HSE06_eV": 0.88}, {"transition": "(+1/0)", "above_valence_band_eV": {"HSE06": 2.2, "PBE0": 2.58, "r2SCAN": 1.32, "r2SCAN_in_the_large_cell": 1.31}, "below_conduction_band_in_HSE06_eV": 1.98}]}}, "states": [{"method": "HSE06", "charge": 2, "stable_for_fermi_levels_eV": [0.0, 2.59], "net_spin_μB": 0, "structure": "One Ga lies between the sites, with 4 O at 1.79 to 2.03 Å. One In lies on a 6-fold site of Ga, with 5 O at 2.03 to 2.16 Å. A 4-fold site of Ga is empty, 1.02 Å from the Ga and 3.39 Å from the In. A 4-fold site of O is empty, 2.87 Å from the Ga and 2.14 Å from the In. The two empty sites are 1.87 Å apart. Those two atoms are 4.35 Å apart.", "energy_eV": {"HSE06": -1253.812}, "of_which_Kumagai_Oba_correction_eV": 0.567, "nearest_atoms": ["Ga 1.81 -0.01 -0.87", "In -2.39 0.00 0.23", "O 0.57 -0.01 -2.17", "O 1.93 -1.55 0.06", "O 1.93 1.53 0.06", "O -4.39 0.00 -0.08", "O 3.85 0.00 -0.90", "O -1.84 1.63 -0.91", "O -1.83 -1.63 -0.91", "O -2.35 -1.54 1.75", "O -2.36 1.53 1.76", "Ga -0.58 1.70 2.57", "Ga -0.57 -1.71 2.57", "O -0.81 0.00 3.45", "O 2.75 -1.50 -2.91", "O 2.76 1.50 -2.91"], "next_state_found": {"method": "HSE06", "higher_by_eV": {"HSE06": 0.09}, "net_spin_μB": 0, "structure": "One Ga lies between the sites, with 4 O at 1.79 to 2.03 Å. One In lies on a 6-fold site of Ga, with 5 O at 2.03 to 2.16 Å. A 4-fold site of Ga is empty, 1.02 Å from the Ga and 3.61 Å from the In. A 4-fold site of O is empty, 2.87 Å from the Ga and 2.24 Å from the In. The two empty sites are 1.87 Å apart. Those two atoms are 4.45 Å apart."}}, {"method": "HSE06", "charge": 1, "stable_for_fermi_levels_eV": null, "net_spin_μB": 1, "structure": "One In lies 0.31 Å from a 4-fold site of Ga, with 3 O at 2.05 to 2.07 Å. A 3-fold site of O is empty, 1.54 Å from the In. Its largest moments, in μB, are 0.43 on In.", "energy_eV": {"HSE06": -1250.726}, "of_which_Kumagai_Oba_correction_eV": 0.157}, {"method": "HSE06", "charge": 0, "stable_for_fermi_levels_eV": [2.59, 4.18], "net_spin_μB": 0, "structure": "One In lies 0.41 Å from a 4-fold site of Ga, with 3 O at 2.06 to 2.12 Å and 1 Ga at 2.57 Å. A 3-fold site of O is empty, 1.43 Å from the In.", "energy_eV": {"HSE06": -1248.628}, "of_which_Kumagai_Oba_correction_eV": 0, "nearest_atoms": ["In -0.39 0.58 -0.12", "Ga -0.56 -1.98 -0.17", "O 0.44 2.45 0.14", "O -1.08 0.93 -2.04", "Ga 2.47 -0.60 0.49", "O -2.00 0.93 1.22"], "next_state_found": {"method": "HSE06", "higher_by_eV": {"HSE06": 0.05}, "net_spin_μB": 0, "structure": "One In lies on a 6-fold site of Ga, with 5 O at 2.09 to 2.22 Å. A 3-fold site of O is empty, 1.76 Å from the In."}}], "search": {"charges_tried": [-2, -1, 0, 1, 2], "r2SCAN_relaxations_in_the_small_cell": 292, "r2SCAN_relaxations_in_the_main_cell": 30, "HSE06_relaxations": 12}, "host_crystal": {"lattice": "relaxed in r²SCAN", "primitive_cell_Å": ["0.0000 3.0389 0.0000", "-1.3883 0.0000 5.6397", "6.1273 -1.5195 0.0024"], "atoms_Å": ["Ga 0.7000 0.0000 1.6630", "Ga 4.0390 1.5195 3.9792", "Ga 3.9246 0.0000 1.0480", "Ga 0.8144 1.5195 4.5941", "O 1.1667 0.0000 3.4363", "O 3.5723 1.5195 2.2059", "O 2.0360 0.0000 0.3591", "O 2.7030 1.5195 5.2830", "O 5.0319 0.0000 4.2674", "O -0.2929 1.5195 1.3748"], "static_permittivity_in_r2SCAN_xx_yy_zz": [10.2, 10.4, 12.2], "supercells": {"small": {"atoms": 80, "nearest_image_Å": 9.5}, "main": {"atoms": 170, "nearest_image_Å": 12.6, "matrix": [[-2, -2, -1], [-4, 1, 0], [1, -1, -2]], "k_point": [0.23, -0.188, -0.083]}, "large": {"atoms": 340, "nearest_image_Å": 16.3}}}, "notes_on_the_results": {"notes_with_values_in_HSE06_unless_they_name_another_method": ["In HSE06 the host traps a hole by itself, 0.24 eV from the band's edge, so a further one that a defect holds no more than 0.05 eV deeper isn't counted."]}, "run_times": ["search of many r²SCAN relaxations, four at a time, in the small cell, 9 runs (79 to 80 atoms): 621 to 1,475 s each on 16 vCPUs (AMD EPYC).", "r²SCAN relaxation, in the main cell, 31 runs: 52 to 327 s each on 8 vCPUs (AMD EPYC, Intel Xeon).", "HSE06 band edges, in the primitive cell (10 atoms): 16 s on 32 vCPUs (AMD EPYC).", "r²SCAN band edges, in the primitive cell, 2 runs (10 atoms): 4 to 44 s each on 32 vCPUs (AMD EPYC).", "HSE06 relaxation, in the main cell, 13 runs: 7 to 15 s each on one H100.", "r²SCAN relaxation, in the large cell: 58 s on 32 vCPUs (AMD EPYC).", "r²SCAN relaxation, in the large cell, 2 runs: 6 to 7 s each on one H100.", "PBE0 relaxation, in the main cell, 3 runs: 6 to 7 s each on one H100.", "PBE0 band edges, in the primitive cell (10 atoms): 13 s on 32 vCPUs (AMD EPYC)."]}